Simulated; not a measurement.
{"formula": "NiIr2Zn", "space_group": "C2/m", "property": "plasma frequency and Fermi velocity", "method": {"name": "r²SCAN", "program": "The DFT code and BoltzTraP2 26.3.1", "known_error": "In our tests on 28 metals, its plasma frequencies missed the measured ones by 13% in the median and were mostly too high, most of all in the magnets Fe and FeSn, at 1.7 and 2.6 times the measured."}, "notes": ["BoltzTraP2 interpolated the bands from 3007 irreducible k-points. The sums over the Fermi surface are at 300 K, without spin–orbit coupling. The plasma frequency is Drude's, unscreened. All electrons are taken to have one mean free path λ, which isn't calculated. Correlations that make electrons heavier are left out.", "These are the figures of the magnetic order that is given, and can change much with that order.", "The remaining notes are on the crystal's structure and ground state.", "r²SCAN can give a metal moments that are too large, or that the real one lacks, and can choose the wrong order."], "values": {"plasma_frequency_eV": 5.5, "rms_fermi_velocity_1e5_m_per_s": 4.54, "resistivity_times_mean_free_path_1e-16_ohm_m2": 8.66, "lowest_plasma_frequency_eV": 3.61, "highest_plasma_frequency_eV": 6.48, "resistivity_times_mean_free_path_along_best_axis_1e-16_ohm_m2": 6.82, "resistivity_times_mean_free_path_along_worst_axis_1e-16_ohm_m2": 13.7, "spin_polarisation_of_current_percent": 12}, "structure": {"cell": {"a": 8.559, "b": 2.704, "c": 4.665, "beta": 100.88}, "sites": [["Ni", "2a", 0, 0, 0], ["Ir", "4i", 0.2521, 0, 0.7553], ["Zn", "2d", 0, 0.5, 0.5]], "relaxed_in": "r²SCAN", "starting_structure": "a calculated one from the Alexandria database"}, "ground_state": {"method": "r²SCAN", "program": "dft", "energy_above_hull_meV_per_atom": 37, "magnetic_order": "ferromagnetic"}, "notes_on_the_results": {"notes": ["The plasma frequency is 6.48 eV along b, 5.98 at 2° from c and 3.61 at 2° from the normal to the bc plane, with a root mean square of 5.50.", "The resistivity times λ is 6.82 × 10⁻¹⁶ Ω m² along b, 7.91 at 3° from the normal to the ab plane and 13.7 at 3° from a, with a harmonic mean of 8.66.", "The mean plasma frequency is 4.13 eV for the majority spin and 3.64 eV for the minority spin, which add in squares. In these sums the two spins have 0.28 and 0.46 states per eV and atom, with root-mean-square velocities of 5.54 and 3.81 × 10⁵ m/s. With one relaxation time, the current's spin polarisation is 12%, in favour of the majority spin."]}, "run_times": {"this_property": ["r²SCAN single point with band energies, 7 runs (4 atoms, 4,320 k-points, spin-polarised): from 25 s (bands at 1,002 k-points) to 38 s (bands at 1,003 k-points) on 16 vCPUs (AMD EPYC), summing to 3.6 min.", "BoltzTraP2, band interpolation and Boltzmann transport, 3 runs (4 atoms, 13 bands): from 15 s (414 irreducible k-points) to 69 s (3,007 irreducible k-points) on 4 vCPUs (AMD EPYC), summing to 1.7 min.", "Together these used 65 vCPU-minutes."]}}